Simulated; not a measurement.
{"material": "amorphous In₃₃Ga₂₆Sn₂₂Zn₁₉ oxide", "nominal_atomic_percent": {"Ga": 10.34, "In": 13.12, "O": 60.24, "Sn": 8.75, "Zn": 7.55}, "how_its_cells_were_made": "The learned potential PET-MAD-S 1.6 cooled 6 melts of about 102 atoms (starting temperature 3500 to 4100 K) at 78 to 270 K/ps, with its pressure corrected to DFT's, to 45% of their starting temperature, and then to 300 K in a few ps. VASP, in r²SCAN+rVV10 without spin, then relaxed each glass's atoms and volume at 0 K. Springs kept the hot anions from pairing. So fast a quench leaves more disorder than a real glass has, and the composition may really crystallise or unmix.", "cell": "Number 3 of 6. One cell's values scatter about the glass's.", "atoms_in_the_cell": {"Ga": 11, "In": 13, "O": 62, "Sn": 9, "Zn": 8}, "structure": {"method": "A learned potential's quench, last relaxed in r²SCAN+rVV10 by our DFT code.", "cubic_cell_side_angstrom": 10.783, "positions_angstrom": {"Ga": [[2.88, 4.19, 2.26], [10.31, 10.49, 0.73], [6.06, 0.63, 4.48], [2.6, 3.91, 5.27], [9.44, 8.66, 3.44], [4.84, 0.33, 8.82], [6.15, 7.72, 8.51], [9.46, 6.44, 8.85], [8.11, 6.79, 5.99], [6.83, 5.5, 9.98], [1.78, 9.62, 3.25]], "In": [[0.89, 7.32, 1.27], [2.46, 1.12, 0.25], [5.11, 5.57, 6.01], [0.46, 2.47, 2.65], [10.63, 8.82, 6.73], [9.46, 0.75, 5.37], [9.39, 5.21, 1.65], [1.77, 6.35, 7.57], [8.06, 7.94, 0.59], [6.22, 8.55, 3.79], [7.71, 10.73, 8.67], [0.86, 4.07, 10.1], [0.18, 5.98, 4.39]], "O": [[7.98, 4.05, 2.7], [10.34, 9.74, 4.65], [7.12, 1.83, 1.4], [5.75, 9.83, 5.44], [3.53, 10.27, 9.97], [0.73, 2.54, 8.73], [9.86, 2.51, 4.18], [0.45, 4.71, 2.66], [2.95, 2.64, 6.58], [9.99, 1.34, 1.41], [3.29, 8.15, 7.74], [8.99, 5.38, 5.16], [2.56, 10.15, 4.93], [5.46, 6.85, 2.75], [7.74, 7.34, 9.45], [6.0, 9.5, 8.36], [0.6, 7.8, 8.66], [9.79, 3.91, 0.17], [4.79, 3.97, 1.66], [4.18, 1.19, 1.45], [9.95, 6.77, 0.05], [5.58, 3.87, 7.3], [3.95, 2.17, 9.6], [2.34, 2.94, 3.62], [1.76, 0.55, 2.46], [8.07, 4.99, 8.69], [9.28, 10.48, 7.31], [0.86, 4.42, 5.68], [0.28, 1.59, 6.38], [2.81, 5.95, 1.5], [2.48, 7.98, 10.74], [2.54, 5.06, 9.32], [7.57, 1.54, 4.88], [6.29, 1.38, 7.72], [8.62, 1.84, 9.16], [1.52, 7.59, 3.35], [3.24, 5.18, 6.67], [9.19, 7.42, 7.28], [1.26, 10.21, 7.57], [5.96, 10.46, 2.93], [4.73, 1.81, 4.58], [5.26, 6.43, 9.54], [3.49, 8.95, 2.51], [6.07, 8.87, 0.62], [4.36, 7.58, 5.03], [7.32, 5.89, 0.99], [8.63, 10.06, 10.66], [6.42, 3.66, 10.07], [8.11, 9.19, 2.28], [1.9, 3.1, 0.93], [3.89, 0.2, 7.22], [8.69, 3.15, 6.67], [0.91, 7.24, 5.88], [6.45, 6.89, 6.84], [9.81, 6.96, 2.79], [0.85, 10.69, 10.2], [3.46, 5.13, 3.96], [0.14, 9.23, 1.92], [10.78, 5.14, 8.28], [6.1, 0.62, 10.22], [6.34, 4.62, 4.58], [8.03, 8.04, 4.64]], "Sn": [[6.93, 10.61, 1.18], [2.03, 9.15, 9.11], [10.67, 3.44, 7.1], [7.29, 3.13, 8.22], [3.46, 7.04, 3.25], [6.23, 5.01, 2.58], [5.37, 2.37, 0.38], [3.94, 9.26, 6.15], [8.2, 3.55, 4.66]], "Zn": [[10.73, 0.76, 8.39], [8.71, 2.32, 0.29], [3.55, 6.29, 10.44], [4.17, 9.11, 0.71], [4.86, 2.06, 6.49], [2.11, 0.84, 6.38], [3.44, 1.27, 3.29], [3.61, 3.69, 8.26]]}}, "density": {"method": "The volume that VASP's r²SCAN+rVV10 gave after the learned potential's quench.", "known_error": "It was 4% from the measured density (root mean square) in 45 oxide glasses and dense films.", "g_per_cm3": 6.41}, "thermal_conductivity": {"method": "Calculated by the harmonic theory of Allen and Feldman, in r²SCAN+rVV10 without spin, by our plane-wave PAW DFT code. That relaxed the cell's atoms again at its volume, to 0.003 eV/Å, and found its force constants by perturbation theory, at 500 eV and Γ. They were interpolated to 4×4×4 wavevectors, with the long-ranged forces of the Born charges. A mode's diffusivity sums its couplings to the others by the heat flux, and we gave that sum's delta function a Gaussian's standard deviation of 0.98 meV, which is four spacings of the lower half of the modes. The modes have Bose–Einstein statistics, and the structure is frozen at every temperature. Anharmonicity, the long free paths of sound waves, any electrons' heat and a film's interfaces are left out.", "known_error": "It usually reads low, and it failed its check on films. For about 55 bulk oxide glasses at room temperature, it gave a median 0.8 of the measured value, and 0.65 to 1.1 for eight in ten. About a quarter of those were measured as diffusivities, which we multiplied by our own heat capacities. For 19 oxide and nitride films the median was 0.8 too, but that range was 0.5 to 1.6, and it predicted the changes between one laboratory's films no better than assuming none. In–Zn and In–Ga–Zn oxides read 0.45 to 0.75, and no oxide of Hf or Zr could be checked. Other temperatures are nearly unchecked, and the cold values can be much lower still, as Si₃N₄'s was at 100 K.", "cautions": ["Some of these results are doubtful; see the notes after them."], "at_300_k_w_per_m_k": 0.869, "along_x_y_and_z_at_300_k_w_per_m_k": [0.858, 0.908, 0.842], "by_temperature_w_per_m_k": {"100 K": 0.471, "150 K": 0.63, "200 K": 0.741, "250 K": 0.816, "300 K": 0.869, "400 K": 0.933, "500 K": 0.967, "600 K": 0.988}, "notes_on_the_results": {"cautions": ["In this cell, the Bragg reflections are near or over our limit for a glass, so there may be some crystalline order."]}}, "dielectric_response": {"method": "Perturbation theory in r²SCAN+rVV10 by our DFT code, on a shifted 2×2×2 mesh, with the ions' part from the harmonic modes at Γ. One soft mode can dominate that part in a cell.", "known_error": "These weren't themselves checked against measurements. In 356 oxide cells both constants were a median 2% above those of a method in VASP, whose static constant erred by about 25% against measured oxides. That one was 1.6 to 1.8 times too high for five of nine films with much La or Zr, and only 0.4 to 0.6 of the four highest measured constants, those of Nb₂O₅, SrTa₂O₆, LaLuO₃ and a bismuth borate.", "electronic_dielectric_constant": 4.28, "static_dielectric_constant": 14.8, "mean_born_charges_e": {"Ga": 3.09, "In": 3.28, "O": -2.1, "Sn": 3.98, "Zn": 2.22}}, "notes_on_the_results": {"remarks": ["1 of the 6 melts showed Bragg peaks at first, and ended amorphous only when cooled again, faster."]}, "run_times": ["r²SCAN+rVV10 relaxation, perturbation theory with a field and Allen–Feldman sums in our DFT code (103 atoms): 674 s on 16 vCPUs (AMD EPYC)."]}